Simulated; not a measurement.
{"formula": "Tl2TeS3", "space_group": "Pnma", "property": "lattice thermal conductivity", "of": {"temperature_K": 600}, "method": {"name": "the phonons' Boltzmann equation with three-phonon, four-phonon and isotope scattering, and wave-like tunnelling between branches, on forces from r²SCAN+rVV10", "program": "The DFT code, phono3py 4.13 and FourPhonon 1.3, with our own scripts for the force constants", "known_error": "In our tests near 300 K, some in PBEsol, crystals that were too anharmonic for this method or had imaginary modes came out at 0.3 to 4 times the measured value."}, "notes": ["An element's sites are numbered in the order in which the structure lists them.", "Wavevectors q are in the reciprocal axes of the conventional cell.", "The vibrations are calculated without spin–orbit coupling, which can shift them with such heavy atoms.", "The remaining notes are on the crystal's structure and ground state.", "The gap in r²SCAN+rVV10 is typically 20 to 30% too narrow, by our tests.", "With spin–orbit coupling a gap in r²SCAN+rVV10 is usually too narrow, so it needn't be nearer the real one than the gap without."], "caution": "Some of these results are doubtful; see the notes after them.", "structure": {"cell": {"a": 8.087, "b": 13.494, "c": 5.981}, "sites": [["Tl", "8d", 0.1771, 0.079, 0.1879], ["Te", "4c", 0.3886, 0.25, 0.7433], ["S", "4c", 0.4241, 0.25, 0.3477], ["S", "8d", 0.0566, 0.1096, 0.6684]], "relaxed_in": "r²SCAN+rVV10", "starting_structure": "a calculated one from the Materials Project"}, "values": {"conductivity_W_per_m_K": null}, "ground_state": {"method": "r²SCAN+rVV10", "program": "dft", "energy_above_hull_meV_per_atom": 0, "magnetic_order": "none"}, "notes_on_the_results": {"notes": ["The conductivity isn't settled, since in displacements as large as thermal motion's at 600 K the cubic forces are 30.7% of the harmonic ones, and we trust force constants of the lattice at rest only up to 30%. The fitted force constants give no imaginary phonon.", "Its phonons' widths are on average 13.3% of their frequencies, where we trust this perturbation theory only up to 8%. The solution itself came to 0.37 W/(m K), as a mean over directions. That and the figures below may be far off, and count as no values. In our tests, crystals that were too anharmonic mostly came out at 0.4 to 0.9 times their measured conductivities, but CuI at 4 times. The force constants were fitted to the forces in 58 randomly displaced supercells, with Born charges found by perturbation theory with r²SCAN.", "By direction, the solution came to 0.34 W/(m K) along a, 0.38 along b and 0.39 along c.", "The heat capacity is 1.50 MJ/(m³ K). In displacements as large as classical thermal motion's, the cubic forces are 31% of the harmonic ones. The strongest bonds set that figure, which says little of a loosely held atom. Over all the modes, most of which carry little heat, the phonons' widths are on average 13.3% of their frequencies. Four-phonon collisions make 27% of the scattering of those that carry the heat.", "Half of the heat is carried by phonons below 20 cm⁻¹, and nine tenths below 75, in a spectrum that reaches 346 and whose widest gap runs from 196 to 284. Half is carried by free paths of over 6.1 nm, in modes that hold 0.87% of the heat capacity. Half is carried by phonons that are faster than 1.2 km/s, and half by those that live longer than 4.6 ps. These medians follow whichever modes still carry the heat, so more scattering can raise them.", "By frequency, in steps of 20 cm⁻¹ from zero, the shares of the heat are 50, 31, 6, 4, 2, 1, 1 and 0%, with 5% above 160. By branch, counted from the lowest at each wavevector, the first 6 carry 20, 20, 24, 8, 3 and 2%, and the other 66 together 23%.", "These are the 8 modes with the largest shares of the heat on this mesh of 315 wavevectors, each with its number of equivalent wavevectors, its frequency, speed and lifetime, and their joint share: branch 3 at q = (0, 1/5, 0), ×2, 13 cm⁻¹, 2.5 km/s, 24 ps, 4.6%; branch 3 at q = (0, 0, 1/9), ×2, 17 cm⁻¹, 2.6 km/s, 14 ps, 3.8%; branch 3 at q = (0, 1/5, 1/9), ×4, 19 cm⁻¹, 2.4 km/s, 8.7 ps, 3.1%; branch 3 at q = (1/7, 0, 1/9), ×4, 19 cm⁻¹, 2.2 km/s, 7.8 ps, 2.6%; branch 3 at q = (1/7, 0, 0), ×2, 12 cm⁻¹, 2.0 km/s, 15 ps, 2.3%; branch 2 at q = (1/7, 1/5, 1/9), ×8, 15 cm⁻¹, 1.5 km/s, 7.7 ps, 2.0%; branch 4 at q = (1/7, 1/5, 0), ×4, 20 cm⁻¹, 2.3 km/s, 5.5 ps, 1.8%; branch 1 at q = (0, 1/5, 1/9), ×4, 10 cm⁻¹, 1.5 km/s, 12 ps, 1.7%. The modes nearest Γ also stand for the longer waves that the mesh misses, so their shares, and those of the lowest frequencies, depend on the mesh. The four-phonon rates are sampled at random, so the lifetime and share of a mode that is scattered mostly that way can be far off.", "It would be 22% higher without four-phonon scattering, the same with one isotope of each element, and the same by relaxation times, which treat every collision as resisting the flow. Tunnelling between modes gives 46% of it, or 0.17 W/(m K), which is left out of the shares of the heat above. Our own correction for the longest sound waves, which phono3py's mesh samples poorly, gives 7% of the conductivity. In grains of 100 nm, whose walls scatter every phonon, it is 0.35 W/(m K), or 95% as much. That includes 0.17 W/(m K) of tunnelling, which was calculated again with the walls' scattering added to the modes' widths. Of the heat in those grains, tunnelling aside, half is carried below 21 cm⁻¹ and nine tenths below 82, and the lowest three branches carry 61%. With tunnelling, the conductivity within such a grain is 0.33 W/(m K) along a, 0.36 along b and 0.37 along c. Tunnelling isn't calculated again for the mean values without four-phonon scattering and with one isotope of each element, but is held at 0.17 W/(m K).", "By the fitted force constants, the lowest optical mode at Γ is 18 cm⁻¹, moving the atoms mostly along c, with 52% of its kinetic energy on Tl, 28% on Te and 20% on S (13% on S2); and the lowest mode of the waves that double the cell, at q = (0, 1/2, 0), is 10 cm⁻¹, moving the atoms mostly along c, with 62% of its kinetic energy on Tl, 21% on Te and 16% on S (11% on S2). Under 40 cm⁻¹ the fit can be off by tens of cm⁻¹, and can hide a weak instability. A mode can be low because its atoms are heavy, so these shares needn't show which atom is held most loosely.", "At 600 K its phonons are strongly damped. Heat then also shifts their frequencies, which is left out, and can change the value by a third or more.", "A separate calculation of its harmonic spectrum, by frozen waves, found no imaginary mode at its own wavevectors."]}, "run_times": {"this_property": ["Drawing of randomly displaced supercells: 2 s on 4 vCPUs (Intel Xeon).", "r²SCAN+rVV10 single point, 62 runs: from 13 s (120 atoms, 2 k-points) to 56 s (120 atoms, 2×2×2 k-mesh) on 16 vCPUs, summing to 24 min.", "r²SCAN DFPT permittivity and Born charges with their ground state (24 atoms, 24 k-points, further k-points of its own for the field's response): 89 s on 16 vCPUs (AMD EPYC).", "phono3py and FourPhonon, phonon Boltzmann transport with three-phonon scattering and randomly sampled four-phonon processes, after a fit of force constants to given forces (24 atoms, 315 three-phonon q-points): 5.6 min on 16 vCPUs (Intel Xeon).", "Together these used 8.3 vCPU-hours."]}}